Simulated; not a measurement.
{"what": "Modifying a surface, as before an etch: NH₂ replaced by Cl, on AlN(10-10), with one NH₂ on each top Al and one H on each top N", "coverage": "4 exchanges in the cell, which is 4.3 per nm², or 2/3 for each (1×1) cell of the unreconstructed face", "series": "The coverage changes, through 1, 2, 4 and 6 in the cell.", "method": "Plane-wave PAW DFT in our DFT code, with a smooth cutoff centred on 570 eV, a Γ-centred 2×2 mesh, a dipole correction, and Gaussian smearing of 0.02 eV, extrapolated to zero. Slabs and gases were relaxed in r²SCAN+rVV10. RPBE, rev-vdW-DF2 and HSE06 are single points on the r²SCAN+rVV10 structures and lattice, and of those only rev-vdW-DF2 has dispersion. The cell keeps the untreated lattice, so a modified layer can be strained. Energies have no zero-point, thermal or spin–orbit terms, and none is a barrier. Each slab's energy had a search for lower electronic states, spin-polarised ones included (a lighter one in HSE06). Each gas is the lowest of a few shapes, in each functional's own lowest spin, which needn't be the measured ground state.", "starting_surface": "Al₄₈H₃₆N₆₀, over 92.6 Å². The slab was cut from the bulk crystal, with 4 bilayers and the same ending on its back. That and the lowest 2 bilayers are held. The best arrangements from annealing with the learned potential PET-MAD-S were at most 0.01 eV lower in DFT.", "search": "Basin hopping with short anneals, on the learned potentials PET-MAD-XS and PET-MAD-S (1.6), which have no spin, tried 6,778 structures, with the added atoms on the surface, in its bonds and beneath it. The lowest structures on like materials, at a lower coverage (repeated at other sites) and with other added elements were also tried here, first on a learned potential. The surface's own atoms could move, but none was added or lost beyond the exchange, which fixes only the net composition. A structure didn't count if a molecule had come off (but for a hydride that hydrogen bonds hold), if two like added atoms had bonded, if one lay among the held atoms, or if it stood over 6 Å above the starting top. DFT calculated 16 of them and relaxed 7, with PET-MAD-S choosing the optimiser's steps. The lowest in this cell needn't be the real surface's form, nor one that it can reach.", "known_errors": "This surface's values haven't been checked against measurements. On elemental metals, r²SCAN+rVV10 overbound 14 measured adatoms by a mean 12% of their bonds (0.41 eV), and RPBE erred by 5%. Against nine measured enthalpies of reactions among main-group gases, the bare electronic energies were off by a mean 2% (0.16 eV) in r²SCAN+rVV10, 8% in RPBE, 5% in rev-vdW-DF2 and 2% in HSE06. Against four of tungsten's fluorides, which also lack spin–orbit coupling, r²SCAN+rVV10 overbound by a mean 7% (0.9 eV). Removal energies haven't been checked against measurements, and aren't etch rates. They can jump by several eV between coverages, with how well the hole heals. Of about 1,600 whose remaining atoms another calculation also reached, a fifth were over 10% lower with the rest in its lowest known form. RPBE's removal energies can be far below the others'. In one test each on Si, TiN and HfO₂, relaxing the slabs in RPBE at its own volume raised them by 1, 5 and 19% (up to 0.65 eV), which closed under a fifth of that difference. A second search, twice as hard and from another seed, ended over 0.05 eV a cell above or below the first in 3 of 78 plain overlayers, and in 33 of 76 rebuilt layers. Those 33 differed by a median 3% of the mean reaction energy (0.04 eV), and four by over 10%. On the same structures and one k-point, VASP differed from our DFT code by a mean 0.7% in both 173 reaction energies (0.01 eV) and 100 removal energies (0.03 eV).", "lowest_structure_in_r²SCAN+rVV10": "The added atoms lie on the surface, and break none of its back bonds. Formed, and still on the surface: 2 NH₃ (2 bonded to an atom of the surface).", "reaction_energies_eV (negative is downhill)": [{"reaction": "NH₂(surface) + HCl(g) → Cl(surface) + NH₃(g)", "mean_from_the_starting_surface": {"r²SCAN+rVV10": -0.98, "RPBE": -0.95, "rev-vdW-DF2": -0.94, "HSE06": -0.98}, "methods_on_its_sign": "they agree", "mean_from_2_to_4_in_the_cell": {"r²SCAN+rVV10": -0.93, "RPBE": -0.92, "rev-vdW-DF2": -0.89, "HSE06": -0.93}}, {"reaction": "NH₂(surface) + 1/2 Cl₂(g) → Cl(surface) + 1/2 N₂(g) + H₂(g)", "mean_from_the_starting_surface": {"r²SCAN+rVV10": -0.95, "RPBE": -1.05, "rev-vdW-DF2": -0.96, "HSE06": -0.85}, "methods_on_its_sign": "they agree"}], "taking_off_an_atom": {"about": "The energy to take one atom of the surface into the gas, alone or with ligands from within 5 Å. PET-MAD-S ranked up to 12 unlike atoms that have enough within that reach, mostly with only their own and the nearest others, and DFT relaxed what the easiest of those left behind. That had no further search, so each value is an upper bound on its reaction's energy in this cell. A lone atom was taken from a modified site. Bonds and moves are net changes, since a like atom can drop into the hole. Only these products were tried.", "from_this_surface": [{"leaves_as": "AlCl₃(g)", "its_unpaired_electrons_in_r²SCAN+rVV10": 0, "energy_eV": {"r²SCAN+rVV10": 8.26, "RPBE": 5.99, "rev-vdW-DF2": 7.67, "HSE06": 7.43}, "methods_on_the_sign": "they agree", "bonds_cut": {"Al–N": 3, "Al–Cl": 2}, "net_bonds_gained_by_the_rest": {"Al–N": 1}, "its_ligands": "It had 1 of its 3 ligands, and took 2 from other atoms.", "atoms_tried": 2, "largest_move_of_the_rest_Å": 0.83}]}, "the_modified_layer": {"about": "All in r²SCAN+rVV10, as means over each group. For the surface's own atoms, two numbers are the values before and after the modification. Bonds are judged by distance. A back bond joins two of the starting surface's atoms, other than H and terminal groups, and counts as broken once it's 25% longer or another atom has gone into it. ICOHP (more negative for a stronger covalent bond, and not a bond energy) and the bond order ICOBI come from our DFT code's own, still provisional projection, and compare only between bonds of the same elements. Bader's charges are left out where their basins are in doubt. Löwdin's depend on the projection, and show only trends.", "added_atoms": [{"atoms": "4 Cl, bonded to 1 Al", "height_over_those_Å": 2.12, "Bader_charge_e": -0.83, "Löwdin_charge_e": -0.34, "Cl–Al": {"length_Å": 2.179, "ICOHP_eV": -6.65, "ICOBI": 0.75}}], "lowest_and_highest_added_atom_over_the_starting_top_Å": [-0.44, -0.44], "mean_distance_to_the_nearest_like_added_atom_Å": {"Cl": 3.22}, "the_surface's_atoms": [{"atoms": "4 Al, bonded to 1 Cl of the added atoms", "rise_Å": -0.07, "Bader_charge_e": [2.51, 2.5], "change_of_Löwdin_charge_e": -0.08, "back_bonds_an_atom": {"before": 3.0, "kept": 3.0}, "kept_back_bonds": {"to": "N", "length_Å": [1.898, 1.872], "ICOHP_eV": [-5.41, -5.55], "ICOBI": [0.58, 0.608]}}], "broken_back_bonds_in_the_cell": 0}, "levels_eV": {"about": "The edges are the highest filled and lowest empty levels on the mesh, from the vacuum over the top face. The whole slab's are often states of its untreated back, so the upper half's take only levels with a third or more of their weight above about the starting slab's middle, and can jump by 1 eV or more as a level crosses that share. They are a thin slab's, which may be surface states, and aren't the bulk's ionisation energy or electron affinity.", "edges": {"r²SCAN+rVV10": {"before": {"whole_slab": [-5.29, -1.14], "upper_half": [-5.29, -1.14]}, "after": {"whole_slab": [-5.94, -1.74], "upper_half": [-6.19, -1.37]}}, "HSE06": {"before": {"whole_slab": [-5.93, -1.02], "upper_half": [-5.93, -1.02]}, "after": {"whole_slab": [-6.59, -1.64], "upper_half": [-6.78, -1.28]}}}, "rise_of_the_vacuum_level_over_the_held_atoms'_potential": {"r²SCAN+rVV10": 0.65, "RPBE": 0.61, "rev-vdW-DF2": 0.64, "HSE06": 0.65}}, "other_structures": {"others_that_r²SCAN+rVV10_relaxed_to_within_0.01_to_0.2_eV_a_cell": 2, "some_with_other_sites_or_bonds (which needn't be the next lowest)": [{"r²SCAN+rVV10_energy_above_this_one_eV_a_cell": 1.27, "added_atoms": "4 Cl bonded to 1 Al. Broken bonds of the surface's own: 2. New ones: 2."}]}, "structure": {"about": "Relaxed in r²SCAN+rVV10, in Cartesian Å, and without its 96 deepest atoms.", "cell": [[10.556, 0.0, 0.0], [-4.685, 8.773, 0.0], [0.0, 0.0, 34.0]], "added": ["Cl -1.86 6.89 15.60", "Cl 0.49 2.51 15.60", "Cl 8.20 0.99 15.60", "Cl 5.86 5.38 15.60"], "others": ["H 3.94 4.28 15.77", "H 1.60 8.66 15.77", "H 2.47 3.48 15.76", "H 0.12 7.87 15.76", "N 3.30 3.70 15.22", "N 0.96 8.09 15.22", "H 3.78 2.81 15.00", "H 1.44 7.20 14.99", "H 1.51 0.48 14.39", "H 6.97 3.41 14.39", "H -0.84 4.87 14.39", "H 4.63 7.79 14.39", "Al 8.01 1.46 13.48", "Al 5.66 5.84 13.48", "Al -2.13 7.32 13.48", "Al 0.21 2.93 13.48", "Al 5.25 0.05 13.46", "Al 2.91 4.44 13.46", "N 4.40 1.65 13.45", "N 2.06 6.04 13.45", "N 1.65 0.19 13.42", "N 7.13 3.12 13.42", "N -0.69 4.58 13.42", "N 4.79 7.51 13.42", "N -3.24 6.06 12.62", "N -0.89 1.68 12.62", "Al 2.79 1.49 12.61", "Al 0.45 5.87 12.61", "Al 5.43 2.89 12.61", "Al 3.08 7.28 12.61", "N -0.50 7.51 12.61", "N 1.84 3.13 12.61", "N 6.94 0.21 12.61", "N 4.59 4.59 12.61", "Al -2.35 4.41 12.58", "Al -0.01 0.02 12.58"]}, "beyond_DFT": {"method": "The RPA is exact exchange and the random-phase approximation's correlation on PBEsol's orbitals, in our DFT code, as single points without spin on the r²SCAN+rVV10 structures, and rSE adds renormalised single excitations. The slabs have one shifted k-point, or 2×2 where that needed a large correction, and 10 Å or more of vacuum, and the response a cutoff of 200 eV, with our DFT code's own corrections for the mesh and that cutoff. A 2×2 mesh moved three such energies by at most 2%, and six with large corrections by 1 to 22% (about 0.02 eV at most). 400 eV moved three on Si(100) by about 1%. These values haven't been checked against measurements.", "k_mesh": "1×1", "reaction": "NH₂(surface) + HCl(g) → Cl(surface) + NH₃(g)", "mean_from_the_starting_surface_eV": {"RPA": -0.98, "RPA+rSE": -0.98}}, "run_times": ["r²SCAN+rVV10 relaxation of the starting surface in our DFT code, with other functionals' single points (144 atoms): 499 s on 16 vCPUs (AMD EPYC).", "r²SCAN+rVV10 relaxations of a gas in our DFT code, with other functionals' single points, 6 runs (2 to 4 atoms): 29 to 291 s each on 8 vCPUs (AMD EPYC).", "r²SCAN+rVV10 relaxations with the treatment undone, in our DFT code (144 atoms): 649 s on 16 vCPUs (Intel Xeon).", "HSE06 single points in our DFT code, from r²SCAN+rVV10's states, 2 runs (132 to 144 atoms): 369 to 1,279 s each on 32 vCPUs (AMD EPYC 9755, Intel Xeon).", "basin hopping on the learned potentials PET-MAD-XS and PET-MAD-S (1.6), 2 runs (136 atoms): 2,220 to 2,236 s each on 16 vCPUs (AMD EPYC).", "r²SCAN+rVV10 relaxations of a coverage's candidates in our DFT code, with other functionals' single points (136 atoms): 887 s on 16 vCPUs (AMD EPYC).", "relaxations with a learned potential, and not DFT, 3 runs (136 atoms): 1 s each on one shared H100.", "r²SCAN+rVV10 relaxations of the surfaces that products leave behind, in our DFT code, with other functionals' single points (132 atoms): 381 s on 16 vCPUs (Intel Xeon).", "the RPA on PBEsol's orbitals, in our DFT code, 3 runs (2 to 144 atoms): 12 to 41 s each on one H100.", "the RPA on PBEsol's orbitals, in our DFT code (4 atoms): 11 s on one H200."]}